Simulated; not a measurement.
{"formula": "Na2SrUTe4", "space_group": "I-4m2", "property": "magnetic ground state among collinear orders", "method": {"name": "r²SCAN+rVV10", "program": "dft", "known_error": "On compounds of Ce, Yb and the actinides in our tests, it told rightly whether a magnet has a net moment or is an antiferromagnet in 29 of 41, and gave moments to 30 of 43 that have no magnetic order. Its competing phases and elements may have used any of our builds. Put on one zero, their energies agreed within 0.13 meV per atom in nine of ten, but about one magnetic run in fifty ended in another state."}, "notes": ["The moments are spins alone, and a site's is that within a sphere whose radius is about 0.4 of its atom's shortest bond.", "A label such as Te1 counts that element's sites, in the structure's order.", "The values with spin–orbit coupling rest on a further run, with no atom moved and the spins started along c. All the others leave it out. A small change in an actinide's spin doesn't show that the coupling matters little.", "A partly filled 5f shell has several states in r²SCAN, and a calculation can end in one that is up to 0.1 eV per atom above the lowest, with another gap and another ranking of the magnetic orders.", "The moments on uranium are the spins alone, without the orbital moment, which opposes the spin and is usually as large or larger. The real moments on uranium, and their order, may be quite different, or they may vanish.", "With moments on an open 5f shell, the gap in r²SCAN+rVV10 was typically one to two thirds of HSE06's in our tests, both without spin–orbit coupling, which may narrow them.", "With spin–orbit coupling a gap in r²SCAN+rVV10 is usually too narrow, so it needn't be nearer the real one than the gap without."], "caution": "Some of these results are doubtful; see the notes after them.", "structure": {"cell": {"a": 6.374, "c": 13.067}, "sites": [["Na", "2a", 0, 0, 0], ["Na", "2c", 0, 0.5, 0.25], ["Sr", "2b", 0, 0, 0.5], ["U", "2d", 0, 0.5, 0.75], ["Te", "4e", 0, 0, 0.2484], ["Te", "4f", 0, 0.5, 0.5208]], "relaxed_in": "r²SCAN+rVV10", "starting_structure": "a calculated one from the Alexandria database"}, "values": {"magnetic_order": "antiferromagnetic", "kind_of_order_is_decided_in_this_method": true, "net_moment_μB_per_formula_unit": 0.0, "site_moments_μB": {"U": [2.21, -2.21], "Te1": [0.04, -0.04, 0.0], "Te2": [0.07, -0.07]}, "with_spin_orbit": {"sizes_of_spin_moments_μB": {"U": 2.08}}, "without_it_on_the_same_k_points": {"sizes_of_spin_moments_μB": {"U": 2.21}}, "list_of_orders_from_another_structure_or_filling": [{"order": "the ground state's order (spins opposed in half of the U–U pairs at 6.36 Å and half at 7.95 Å)", "energy_meV_per_magnetic_atom": -93}, {"order": "spins opposed in 1/4 of the U–U pairs at 6.36 Å and 3/4 at 7.95 Å", "energy_meV_per_magnetic_atom": -93}, {"order": "spins opposed in none of the U–U pairs at 6.36 Å and half at 7.95 Å", "energy_meV_per_magnetic_atom": -29}, {"order": "spins opposed in none of the U–U pairs at 6.36 Å and all at 7.95 Å", "energy_meV_per_magnetic_atom": -2.0}, {"order": "parallel spins", "energy_meV_per_magnetic_atom": 0}, {"order": "spins opposed in all of the U–U pairs at 6.36 Å and half at 7.95 Å", "energy_meV_per_magnetic_atom": 294}]}, "ground_state": {"method": "r²SCAN+rVV10", "program": "dft", "energy_above_hull_meV_per_atom": 48}, "notes_on_the_results": {"notes": ["By their coarse meshes of k-points, the list's energies can be several meV off.", "Spins are opposed in half of the U–U pairs at 6.37 Å and in half at 7.94 Å. The spins form alternating (101) layers, 5.7 Å apart. The pairs that Te bridges at over 140° are U–Te–U at 6.37 Å (179°), half opposed. With its spins parallel, the net moment is 2.00 μB per formula unit, which counts the spin outside the spheres too.", "This is the lowest state found from nine collinear starts. The list's distances and energies, per U, are from rougher runs with fewer k-points, on the structure to which parallel spins first relaxed. With the two compared states relaxed and with the full k-points, this state lies 2.8 meV per U below parallel spins. The list leaves out the state without moments, which lies at +1385. In the list, the states at −29, −2.0 and 0 are metals.", "Parallel spins gain 96 meV per U on leaving the crystal's symmetry, under which the electrons share a degenerate level's orbitals equally. That comes from filling some of those orbitals rather than others, together with the distortion, and mostly from the filling if the atoms hardly move. The comparison of the orders allows for it.", "Spin–orbit coupling, which the search of orders leaves out, splits an f shell's levels by itself, so the real crystal may gain nothing by distorting.", "In its magnetic order, a distortion strains the crystal by up to 0.2%, which is averaged out in the structure that is given.", "The list is from before parallel spins gained 96 meV per U, so its differences hold much of that gain, and aren't couplings of the spins."]}}